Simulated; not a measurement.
{"formula": "RbTlRhF6", "space_group": "P312", "property": "band gap", "method": {"name": "HSE06, without phonons or spin–orbit coupling", "program": "dft", "known_error": "In our one test on a magnet of a 4d or 5d metal HSE06's gap was about 2 eV wider than the measured one, and in 44 magnetic insulators of 3d metals it missed by 0.7 eV on average."}, "notes": ["Whether the gap is direct is judged in the zone of the magnetic cell, which is twice as large as the crystal's primitive cell and folds its bands.", "Spin–orbit coupling, which is left out, may narrow or close this gap.", "In our tests on 202 insulators with thallium, it took 0.15 eV off the gap in the median, and up to 1.0.", "An atomic sphere holds only a third to three quarters of a 4d or 5d ion's spin.", "The remaining notes are on the crystal's structure and ground state.", "The magnetic orders were compared without spin–orbit coupling, which is strong on Rh, and can change which is lowest.", "r²SCAN can choose the wrong magnetic order, or give one to a crystal that really has none."], "values": {"band_gap_eV": 0.81, "gap_type": "indirect", "least_direct_gap_eV": 0.93, "band_gap_with_spin_orbit_eV": null, "sizes_of_the_largest_moments_within_atomic_spheres_μB": {"Rh": 0.25, "Tl": 0.17}}, "structure": {"cell": {"a": 6.218, "c": 5.373}, "sites": [["Rb", "1a", 0, 0, 0], ["Tl", "1d", "1/3", "2/3", 0.5], ["Rh", "1f", "2/3", "1/3", 0.5], ["F", "6l", 0.408, 0.0761, 0.7022]], "relaxed_in": "r²SCAN", "starting_structure": "a calculated one from the Alexandria database"}, "ground_state": {"method": "r²SCAN", "program": "dft", "energy_above_hull_meV_per_atom": 65, "band_gap_eV": 0.33, "band_gap_with_spin_orbit_eV": 0.24, "magnetic_order": "antiferromagnetic"}, "notes_on_the_results": {"notes": ["HSE06 with spin–orbit coupling isn't set up here for magnets. The change that the coupling makes in r²SCAN would leave a gap of 0.72 eV, but what it does to this partly filled shell there needn't hold in HSE06."]}, "run_times": {"this_property": ["HSE06 single point (18 atoms, 32 k-points, spin-polarised): 20 s on 16 vCPUs (AMD EPYC).", "HSE06 single point (18 atoms, 32 k-points, spin-polarised): 29 s on 32 vCPUs (Intel Xeon).", "PBEsol+U single point, 6 runs (18 atoms, 12 k-points, spin-polarised): 9 to 13 s each on 4 vCPUs (Intel Xeon), summing to 70 s.", "PBEsol+U search for the lowest filling of the orbitals (18 atoms, 12 k-points, spin-polarised, light settings): 9 s on 4 vCPUs (Intel Xeon).", "Together these used 26 vCPU-minutes."]}}